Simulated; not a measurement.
{"formula": "Rb3PbCl5", "space_group": "Pnma", "property": "infrared spectrum", "method": {"name": "r²SCAN+rVV10, from the harmonic vibrations at Γ and the Born charges, with the response to a field in r²SCAN", "program": "dft", "known_error": "In our tests of r²SCAN on 200 measured infrared and Raman lines of 41 crystals, half of the frequencies were within 1.6% and nine in ten within 7%, soft ones worst, but no intensity was compared with a measurement."}, "notes": ["By symmetry, the optical modes are 15Ag + 12B1g + 15B2g + 12B3g, seen in Raman spectra alone; 14B1u + 11B2u + 14B3u, seen in infrared spectra alone; and 12Au, seen in neither.", "Only a few kinds of bond are examined in naming a mode's motion, so it may also stretch others.", "The lines are at their harmonic, transverse frequencies. Stability away from Γ wasn't calculated. Intensities are areas, averaged over directions and for a mole of the formula as it's written. A relative one has the largest as 100, and is null where symmetry forbids the line. Brackets give the direction of the field that is absorbed. Only the main shares of the kinetic energy are given.", "The values leave out spin–orbit coupling.", "The remaining notes are on the crystal's structure and ground state.", "Without spin–orbit coupling, the gap in r²SCAN+rVV10 of a halide of Tl or Pb is typically about 10% too narrow.", "With spin–orbit coupling a gap in r²SCAN+rVV10 is usually too narrow, so it needn't be nearer the real one than the gap without."], "caution": "Some of these results are doubtful; see the notes after them.", "structure": {"cell": {"a": 8.517, "b": 15.721, "c": 8.269}, "sites": [["Rb", "4c", 0.0817, 0.25, 0.1392], ["Rb", "8d", 0.2397, 0.0466, 0.4695], ["Pb", "4c", 0.425, 0.25, 0.8552], ["Cl", "4c", 0.2256, 0.25, 0.521], ["Cl", "8d", 0.0549, 0.1152, 0.8228], ["Cl", "8d", 0.1089, 0.6238, 0.6301]], "relaxed_in": "r²SCAN+rVV10", "starting_structure": "a measured one from the Crystallography Open Database"}, "values": {"infrared_active_lines": 39, "strongest_line_cm-1": 116, "its_intensity_km_per_mol": 113, "total_intensity_km_per_mol": 1085, "highest_polar_longitudinal_frequency_cm-1": 225, "lines": [{"frequency_cm-1": 19, "symmetry": "Ag", "relative_intensity": null, "raman_active": true, "kinetic_energy": "Rb 40%, Cl 30%, Pb 29%"}, {"frequency_cm-1": 26, "symmetry": "B2g", "relative_intensity": null, "raman_active": true, "kinetic_energy": "Pb 47%, Rb 27%, Cl 26%"}, {"frequency_cm-1": 31, "symmetry": "Au", "relative_intensity": null, "raman_active": false, "kinetic_energy": "Rb 52%, Pb 26%, Cl 21%"}, {"frequency_cm-1": 34, "symmetry": "B1g", "relative_intensity": null, "raman_active": true, "kinetic_energy": "Rb 64%, Cl 36%"}, {"frequency_cm-1": 35, "symmetry": "B1u (∥ c)", "relative_intensity": 0, "raman_active": false, "kinetic_energy": "Rb 60%, Cl 31%"}, {"frequency_cm-1": 37, "symmetry": "B3g", "relative_intensity": null, "raman_active": true, "kinetic_energy": "Pb 70%, Cl 16%"}, {"frequency_cm-1": 41, "symmetry": "Ag", "relative_intensity": null, "raman_active": true, "kinetic_energy": "Pb 61%, Rb 24%, Cl 16%"}, {"frequency_cm-1": 43, "symmetry": "B2u (∥ b)", "relative_intensity": 5, "raman_active": false, "kinetic_energy": "Rb 61%, Cl 27%"}, {"frequency_cm-1": 43, "symmetry": "B3u (∥ a)", "relative_intensity": 9, "raman_active": false, "kinetic_energy": "Pb 75%, Rb 15%"}, {"frequency_cm-1": 48, "symmetry": "B2g", "relative_intensity": null, "raman_active": true, "kinetic_energy": "Pb 58%, Cl 24%, Rb 18%"}, {"frequency_cm-1": 48, "symmetry": "Au", "relative_intensity": null, "raman_active": false, "kinetic_energy": "Rb 53%, Pb 33%"}, {"frequency_cm-1": 49, "symmetry": "Ag", "relative_intensity": null, "raman_active": true, "kinetic_energy": "Rb 47%, Pb 45%"}, {"frequency_cm-1": 53, "symmetry": "B1g", "relative_intensity": null, "raman_active": true, "kinetic_energy": "Pb 84%, Cl 16%"}, {"frequency_cm-1": 53, "symmetry": "B2u (∥ b)", "relative_intensity": 7, "raman_active": false, "kinetic_energy": "Rb 73%, Pb 18%"}, {"frequency_cm-1": 53, "symmetry": "B1u (∥ c)", "relative_intensity": 0, "raman_active": false, "kinetic_energy": "Pb 57%, Rb 28%, Cl 15%"}, {"frequency_cm-1": 56, "symmetry": "B3u (∥ a)", "relative_intensity": 0, "raman_active": false, "kinetic_energy": "Rb 54%, Pb 40%"}, {"frequency_cm-1": 57, "symmetry": "B3g", "relative_intensity": null, "raman_active": true, "kinetic_energy": "Rb 85%"}, {"frequency_cm-1": 60, "symmetry": "Au", "relative_intensity": null, "raman_active": false, "kinetic_energy": "Rb 66%, Cl 18%, Pb 16%"}, {"frequency_cm-1": 60, "symmetry": "B1g", "relative_intensity": null, "raman_active": true, "kinetic_energy": "Rb 81%, Cl 19%"}, {"frequency_cm-1": 62, "symmetry": "B2g", "relative_intensity": null, "raman_active": true, "kinetic_energy": "Rb 76%"}, {"frequency_cm-1": 63, "symmetry": "B3g", "relative_intensity": null, "raman_active": true, "kinetic_energy": "Rb 74%, Cl 20%"}, {"frequency_cm-1": 64, "symmetry": "Ag", "relative_intensity": null, "raman_active": true, "kinetic_energy": "Rb 76%"}, {"frequency_cm-1": 64, "symmetry": "B1g", "relative_intensity": null, "raman_active": true, "kinetic_energy": "Rb 78%, Cl 22%"}, {"frequency_cm-1": 66, "symmetry": "Au", "relative_intensity": null, "raman_active": false, "kinetic_energy": "Rb 72%, Cl 25%"}, {"frequency_cm-1": 66, "symmetry": "B1u (∥ c)", "relative_intensity": 0, "raman_active": false, "kinetic_energy": "Rb 72%, Pb 24%"}, {"frequency_cm-1": 69, "symmetry": "Au", "relative_intensity": null, "raman_active": false, "kinetic_energy": "Rb 79%, Cl 15%"}, {"frequency_cm-1": 69, "symmetry": "B2g", "relative_intensity": null, "raman_active": true, "kinetic_energy": "Rb 66%, Cl 27%"}, {"frequency_cm-1": 69, "symmetry": "B3u (∥ a)", "relative_intensity": 0, "raman_active": false, "kinetic_energy": "Rb 84%"}, {"frequency_cm-1": 70, "symmetry": "B3g", "relative_intensity": null, "raman_active": true, "kinetic_energy": "Rb 60%, Cl 38%"}, {"frequency_cm-1": 73, "symmetry": "B1u (∥ c)", "relative_intensity": 0, "raman_active": false, "kinetic_energy": "Rb 67%, Pb 22%"}, {"frequency_cm-1": 73, "symmetry": "B1g", "relative_intensity": null, "raman_active": true, "kinetic_energy": "Rb 87%"}, {"frequency_cm-1": 74, "symmetry": "Ag", "relative_intensity": null, "raman_active": true, "kinetic_energy": "Rb 56%, Cl 30%"}, {"frequency_cm-1": 77, "symmetry": "B3u (∥ a)", "relative_intensity": 0, "raman_active": false, "kinetic_energy": "Rb 67%, Cl 19%"}, {"frequency_cm-1": 78, "symmetry": "B2g", "relative_intensity": null, "raman_active": true, "kinetic_energy": "Rb 46%, Cl 42%"}, {"frequency_cm-1": 79, "symmetry": "B2u (∥ b)", "relative_intensity": 26, "raman_active": false, "kinetic_energy": "Cl 69%, Rb 27%"}, {"frequency_cm-1": 81, "symmetry": "B3g", "relative_intensity": null, "raman_active": true, "kinetic_energy": "Rb 61%, Cl 37%"}, {"frequency_cm-1": 82, "symmetry": "Ag", "relative_intensity": null, "raman_active": true, "kinetic_energy": "Rb 64%, Cl 24%"}, {"frequency_cm-1": 83, "symmetry": "B2u (∥ b)", "relative_intensity": 0, "raman_active": false, "kinetic_energy": "Rb 75%, Cl 16%"}, {"frequency_cm-1": 83, "symmetry": "B3u (∥ a)", "relative_intensity": 27, "raman_active": false, "kinetic_energy": "Cl 69%, Rb 28%"}, {"frequency_cm-1": 84, "symmetry": "Au", "relative_intensity": null, "raman_active": false, "kinetic_energy": "Cl 62%, Rb 27%"}, {"frequency_cm-1": 85, "symmetry": "B1u (∥ c)", "relative_intensity": 0, "raman_active": false, "kinetic_energy": "Rb 69%, Cl 28%"}, {"frequency_cm-1": 85, "symmetry": "B1g", "relative_intensity": null, "raman_active": true, "kinetic_energy": "Cl 52%, Rb 47%"}, {"frequency_cm-1": 88, "symmetry": "Ag", "relative_intensity": null, "raman_active": true, "kinetic_energy": "Rb 73%, Cl 22%"}, {"frequency_cm-1": 89, "symmetry": "B3u (∥ a)", "relative_intensity": 5, "raman_active": false, "kinetic_energy": "Rb 80%"}, {"frequency_cm-1": 89, "symmetry": "B2g", "relative_intensity": null, "raman_active": true, "kinetic_energy": "Rb 84%"}, {"frequency_cm-1": 92, "symmetry": "B1u (∥ c)", "relative_intensity": 70, "raman_active": false, "kinetic_energy": "Cl 57%, Rb 32%"}, {"frequency_cm-1": 95, "symmetry": "Ag", "relative_intensity": null, "raman_active": true, "kinetic_energy": "Rb 61%, Cl 37%"}, {"frequency_cm-1": 96, "symmetry": "B3g", "relative_intensity": null, "raman_active": true, "kinetic_energy": "Rb 61%, Cl 26%"}, {"frequency_cm-1": 97, "symmetry": "B2g", "relative_intensity": null, "raman_active": true, "kinetic_energy": "Rb 46%, Cl 33%, Pb 22%"}, {"frequency_cm-1": 97, "symmetry": "B2u (∥ b)", "relative_intensity": 29, "raman_active": false, "kinetic_energy": "Rb 65%, Cl 32%"}, {"frequency_cm-1": 99, "symmetry": "B3u (∥ a)", "relative_intensity": 25, "raman_active": false, "kinetic_energy": "Rb 62%, Cl 32%"}, {"frequency_cm-1": 101, "symmetry": "B1u (∥ c)", "relative_intensity": 94, "raman_active": false, "kinetic_energy": "Rb 54%, Cl 42%"}, {"frequency_cm-1": 102, "symmetry": "B2g", "relative_intensity": null, "raman_active": true, "kinetic_energy": "Rb 63%, Cl 35%"}, {"frequency_cm-1": 105, "symmetry": "B3g", "relative_intensity": null, "raman_active": true, "kinetic_energy": "Cl 93%"}, {"frequency_cm-1": 106, "symmetry": "B1u (∥ c)", "relative_intensity": 40, "raman_active": false, "kinetic_energy": "Rb 44%, Cl 38%, Pb 19%"}, {"frequency_cm-1": 106, "symmetry": "Au", "relative_intensity": null, "raman_active": false, "kinetic_energy": "Cl 92%"}, {"frequency_cm-1": 107, "symmetry": "B2g", "relative_intensity": null, "raman_active": true, "kinetic_energy": "Cl 65%, Rb 27%"}, {"frequency_cm-1": 108, "symmetry": "Ag", "relative_intensity": null, "raman_active": true, "kinetic_energy": "Cl 85%"}, {"frequency_cm-1": 110, "symmetry": "B3u (∥ a)", "relative_intensity": 0, "raman_active": false, "kinetic_energy": "Cl 87%"}, {"frequency_cm-1": 110, "symmetry": "B1g", "relative_intensity": null, "raman_active": true, "kinetic_energy": "Cl 97%"}, {"frequency_cm-1": 111, "symmetry": "B2u (∥ b)", "relative_intensity": 2, "raman_active": false, "kinetic_energy": "Cl 92%"}, {"frequency_cm-1": 113, "symmetry": "B2g", "relative_intensity": null, "raman_active": true, "kinetic_energy": "Cl 67%, Rb 24%"}, {"frequency_cm-1": 115, "symmetry": "Ag", "relative_intensity": null, "raman_active": true, "kinetic_energy": "Cl 82%", "motion": "stretches Pb–Cl"}, {"frequency_cm-1": 116, "symmetry": "B3u (∥ a)", "relative_intensity": 100, "raman_active": false, "kinetic_energy": "Cl 82%", "motion": "stretches Pb–Cl"}, {"frequency_cm-1": 117, "symmetry": "Au", "relative_intensity": null, "raman_active": false, "kinetic_energy": "Cl 94%", "motion": "stretches Pb–Cl"}, {"frequency_cm-1": 118, "symmetry": "B2u (∥ b)", "relative_intensity": 88, "raman_active": false, "kinetic_energy": "Cl 69%, Rb 18%", "motion": "stretches Pb–Cl"}, {"frequency_cm-1": 122, "symmetry": "Ag", "relative_intensity": null, "raman_active": true, "kinetic_energy": "Cl 88%", "motion": "stretches Pb–Cl"}, {"frequency_cm-1": 122, "symmetry": "B3g", "relative_intensity": null, "raman_active": true, "kinetic_energy": "Cl 92%", "motion": "stretches Pb–Cl"}, {"frequency_cm-1": 125, "symmetry": "B1g", "relative_intensity": null, "raman_active": true, "kinetic_energy": "Cl 94%"}, {"frequency_cm-1": 125, "symmetry": "B1u (∥ c)", "relative_intensity": 58, "raman_active": false, "kinetic_energy": "Cl 87%"}, {"frequency_cm-1": 126, "symmetry": "B2u (∥ b)", "relative_intensity": 4, "raman_active": false, "kinetic_energy": "Cl 89%"}, {"frequency_cm-1": 126, "symmetry": "B3g", "relative_intensity": null, "raman_active": true, "kinetic_energy": "Cl 87%"}, {"frequency_cm-1": 126, "symmetry": "Au", "relative_intensity": null, "raman_active": false, "kinetic_energy": "Cl 85%"}, {"frequency_cm-1": 130, "symmetry": "B3u (∥ a)", "relative_intensity": 51, "raman_active": false, "kinetic_energy": "Cl 90%", "motion": "stretches Pb–Cl"}, {"frequency_cm-1": 131, "symmetry": "B2g", "relative_intensity": null, "raman_active": true, "kinetic_energy": "Cl 95%"}, {"frequency_cm-1": 131, "symmetry": "B1u (∥ c)", "relative_intensity": 10, "raman_active": false, "kinetic_energy": "Cl 96%"}, {"frequency_cm-1": 134, "symmetry": "B1g", "relative_intensity": null, "raman_active": true, "kinetic_energy": "Cl 91%"}, {"frequency_cm-1": 136, "symmetry": "Ag", "relative_intensity": null, "raman_active": true, "kinetic_energy": "Cl 85%"}, {"frequency_cm-1": 137, "symmetry": "B3u (∥ a)", "relative_intensity": 9, "raman_active": false, "kinetic_energy": "Cl 79%, Rb 18%"}, {"frequency_cm-1": 147, "symmetry": "B1u (∥ c)", "relative_intensity": 16, "raman_active": false, "kinetic_energy": "Cl 89%"}, {"frequency_cm-1": 147, "symmetry": "B2g", "relative_intensity": null, "raman_active": true, "kinetic_energy": "Cl 93%"}, {"frequency_cm-1": 152, "symmetry": "Au", "relative_intensity": null, "raman_active": false, "kinetic_energy": "Cl 84%, Rb 15%"}, {"frequency_cm-1": 152, "symmetry": "B3g", "relative_intensity": null, "raman_active": true, "kinetic_energy": "Cl 90%"}, {"frequency_cm-1": 155, "symmetry": "B2u (∥ b)", "relative_intensity": 98, "raman_active": false, "kinetic_energy": "Cl 82%, Rb 18%"}, {"frequency_cm-1": 157, "symmetry": "B1g", "relative_intensity": null, "raman_active": true, "kinetic_energy": "Cl 90%"}, {"frequency_cm-1": 161, "symmetry": "B2u (∥ b)", "relative_intensity": 32, "raman_active": false, "kinetic_energy": "Cl 93%"}, {"frequency_cm-1": 161, "symmetry": "Ag", "relative_intensity": null, "raman_active": true, "kinetic_energy": "Cl 88%"}, {"frequency_cm-1": 162, "symmetry": "B2g", "relative_intensity": null, "raman_active": true, "kinetic_energy": "Cl 88%"}, {"frequency_cm-1": 163, "symmetry": "B3u (∥ a)", "relative_intensity": 6, "raman_active": false, "kinetic_energy": "Cl 90%"}, {"frequency_cm-1": 163, "symmetry": "B1u (∥ c)", "relative_intensity": 20, "raman_active": false, "kinetic_energy": "Cl 90%"}, {"frequency_cm-1": 169, "symmetry": "B1g", "relative_intensity": null, "raman_active": true, "kinetic_energy": "Cl 88%"}, {"frequency_cm-1": 171, "symmetry": "Au", "relative_intensity": null, "raman_active": false, "kinetic_energy": "Cl 91%"}, {"frequency_cm-1": 171, "symmetry": "B3g", "relative_intensity": null, "raman_active": true, "kinetic_energy": "Cl 89%"}, {"frequency_cm-1": 174, "symmetry": "B3g", "relative_intensity": null, "raman_active": true, "kinetic_energy": "Cl 96%"}, {"frequency_cm-1": 174, "symmetry": "Au", "relative_intensity": null, "raman_active": false, "kinetic_energy": "Cl 98%"}, {"frequency_cm-1": 178, "symmetry": "B2u (∥ b)", "relative_intensity": 46, "raman_active": false, "kinetic_energy": "Cl 95%", "motion": "stretches Pb–Cl"}, {"frequency_cm-1": 179, "symmetry": "B1u (∥ c)", "relative_intensity": 13, "raman_active": false, "kinetic_energy": "Cl 93%", "motion": "stretches Pb–Cl"}, {"frequency_cm-1": 182, "symmetry": "Ag", "relative_intensity": null, "raman_active": true, "kinetic_energy": "Cl 98%", "motion": "stretches Pb–Cl"}, {"frequency_cm-1": 184, "symmetry": "B2g", "relative_intensity": null, "raman_active": true, "kinetic_energy": "Cl 94%", "motion": "stretches Pb–Cl"}, {"frequency_cm-1": 189, "symmetry": "B3u (∥ a)", "relative_intensity": 27, "raman_active": false, "kinetic_energy": "Cl 92%", "motion": "stretches Pb–Cl"}, {"frequency_cm-1": 204, "symmetry": "B1g", "relative_intensity": null, "raman_active": true, "kinetic_energy": "Cl 82%", "motion": "stretches Pb–Cl"}, {"frequency_cm-1": 207, "symmetry": "Ag", "relative_intensity": null, "raman_active": true, "kinetic_energy": "Cl 95%", "motion": "stretches Pb–Cl"}, {"frequency_cm-1": 211, "symmetry": "B3u (∥ a)", "relative_intensity": 36, "raman_active": false, "kinetic_energy": "Cl 92%", "motion": "stretches Pb–Cl"}, {"frequency_cm-1": 215, "symmetry": "B1u (∥ c)", "relative_intensity": 0, "raman_active": false, "kinetic_energy": "Cl 92%", "motion": "stretches Pb–Cl"}, {"frequency_cm-1": 216, "symmetry": "B2g", "relative_intensity": null, "raman_active": true, "kinetic_energy": "Cl 93%", "motion": "stretches Pb–Cl"}]}, "ground_state": {"method": "r²SCAN+rVV10", "program": "dft", "energy_above_hull_meV_per_atom": 0, "magnetic_order": "none"}, "notes_on_the_results": {"notes": ["The second strongest line, at 155 cm⁻¹, is 98% as strong as the strongest, so a small error could make them change places.", "The Born charges, as means over directions and each element's atoms, are 1.23 for Rb, 2.92 for Pb and −1.32 for Cl. A line's dipole needn't follow from the mean Born charges, since their principal values run from 0.89 to 1.51 for Rb and from −2.00 to −0.81 for Cl.", "The lowest vibration at Γ, at 19 cm⁻¹, is too near zero to tell whether the crystal would distort.", "The remaining notes are on the crystal's structure and ground state.", "The ground state's band edges weren't searched for again with spin–orbit coupling, so its gap with that may be too wide."]}, "run_times": {"this_property": ["r²SCAN+rVV10 finite-difference Γ-point phonons with their ground state (36 atoms, 8 k-points): 2.6 min on 16 vCPUs (AMD EPYC).", "r²SCAN DFPT permittivity and Born charges with their ground state (36 atoms, 8 k-points, further k-points of its own for the field's response): 46 s on 16 vCPUs (AMD EPYC).", "Together these used 54 vCPU-minutes."]}}